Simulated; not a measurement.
{"formula": "SrHfWO6", "space_group": "P-31c", "property": "effective masses", "method": {"name": "r²SCAN without spin–orbit coupling or phonons, as the bare bands' conductivity masses, averaged over each edge's carriers at 300 K", "program": "The DFT code and BoltzTraP2 26.3.1", "known_error": "We have no test on bands as narrow as its holes', whose masses depend strongly on the functional, and whose real carriers often hop as small polarons, while in our tests the electrons' masses of 12 semiconductors were 8% off HSE06's."}, "notes": ["A carrier's mass is the harmonic mean over directions.", "The distance to the next band is the least at one k-point, among the states within 0.1 eV of the edge.", "A density-of-states mass gives the effective density of states at 300 K, and can lie under the conductivity mass where a band isn't parabolic.", "Spin–orbit coupling on its heavy atoms can change the masses markedly.", "The remaining notes are on the crystal's structure and ground state.", "In a wide-gap oxide of Ti, V, Nb, Ta, Mo or W, the gap in r²SCAN is typically 0 to 15% below the measured edge of absorption, by our tests."], "values": {"electron_mass_mₑ": 2.4, "electron_masses_by_direction_mₑ": {"in the ab plane": 2.2, "along c": 2.9}, "electron_density_of_states_mass_mₑ": 2.1, "effective_density_of_conduction_states_at_300_K_per_cm3": 7.9e+19, "conduction_bottom_at": "Γ", "distance_to_the_next_conduction_band_eV": 0.03, "hole_mass_mₑ": 3.5, "hole_masses_by_direction_mₑ": {"in the ab plane": 3.8, "along c": 3.1}, "hole_density_of_states_mass_mₑ": 6.9, "effective_density_of_valence_states_at_300_K_per_cm3": 4.6e+20, "valence_top_at": "M", "distance_to_the_next_valence_band_eV": 0.0}, "structure": {"cell": {"a": 5.354, "c": 10.536}, "sites": [["Sr", "2b", 0, 0, 0], ["Hf", "2c", "1/3", "2/3", 0.25], ["W", "2d", "2/3", "1/3", 0.25], ["O", "12i", 0.021, 0.3894, 0.6467]], "relaxed_in": "r²SCAN", "starting_structure": "a calculated one from the Alexandria database"}, "ground_state": {"method": "r²SCAN", "program": "dft", "energy_above_hull_meV_per_atom": 101, "magnetic_order": "none"}, "run_times": {"this_property": ["r²SCAN single point with band energies (18 atoms, 48 k-points, bands at 35 k-points): 20 s on 4 vCPUs (AMD EPYC).", "r²SCAN single point with band energies, 4 runs (18 atoms, 48 k-points): from 17 s (bands at 101 k-points) to 32 s (bands at 320 k-points) on 16 vCPUs (AMD EPYC), summing to 1.7 min.", "BoltzTraP2, band interpolation and Boltzmann transport (18 atoms, 15 bands, 306 irreducible k-points): 8 s on 4 vCPUs (AMD EPYC).", "Together these used 29 vCPU-minutes."]}}